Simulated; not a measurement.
{"formula": "Nd3CBr5", "space_group": "P-1", "property": "relaxed structure and formation energy", "method": {"name": "r²SCAN+rVV10", "program": "our DFT code"}, "notes": ["A learned potential took the relaxation's first steps, and DFT finished it. No distortion of lower symmetry was looked for, except any that an order of spins or orbitals brings, so the crystal may be unstable against one.", "The hull is built from a list of measured and predicted phases of these elements, in the same method. Most of those were relaxed by a learned potential and then loosely by DFT, which in a few left the potential's cell as it was.", "A label such as Nd1 counts that element's sites, in the structure's order.", "The formation energy is relative to double hcp Nd, graphite and solid Br₂.", "Nd is calculated as trivalent, with its 4f electrons held in the core, so their moment and levels are left out. Its PAW file is pslibrary's, regenerated with an added f projector that was set by agreement with VASP."], "caution": "Some of these results are doubtful; see the notes after them.", "structure": {"cell": {"a": 7.519, "b": 8.983, "c": 9.057, "alpha": 108.2, "beta": 97.65, "gamma": 106.08}, "sites": [["Nd", "2i", 0.0248, 0.2143, 0.4158], ["Nd", "2i", 0.1115, 0.5415, 0.2642], ["Nd", "2i", 0.3996, 0.658, 0.7043], ["C", "2i", 0.0941, 0.5346, 0.5463], ["Br", "2i", 0.0951, 0.8742, 0.3181], ["Br", "2i", 0.1688, 0.2211, 0.1308], ["Br", "2i", 0.2634, 0.5865, 0.9705], ["Br", "2i", 0.3608, 0.9806, 0.785], ["Br", "2i", 0.4538, 0.3147, 0.5886]], "relaxed_in": "r²SCAN+rVV10", "before_relaxation": {"source": "a guess, made by putting other elements into another crystal's structure, and relaxing or resizing it with learned potentials", "space_group": "P-1", "cell": {"a": 7.631, "b": 9.122, "c": 9.197, "alpha": 108.22, "beta": 97.56, "gamma": 105.91}, "sites": [["Nd", "2i", 0.0253, 0.2201, 0.4155], ["Nd", "2i", 0.1117, 0.5446, 0.2704], ["Nd", "2i", 0.3874, 0.6492, 0.6999], ["C", "2i", 0.0907, 0.533, 0.5454], ["Br", "2i", 0.0868, 0.8715, 0.3252], ["Br", "2i", 0.1817, 0.2354, 0.1456], ["Br", "2i", 0.2504, 0.5817, 0.9621], ["Br", "2i", 0.349, 0.9652, 0.7799], ["Br", "2i", 0.4575, 0.3193, 0.5823]]}}, "values": {"formation_energy_eV_per_atom": -1.822, "energy_above_hull_meV_per_atom": 0, "band_gap_eV": 0.56, "gap_is_direct": false, "least_direct_gap_eV": 0.61, "density_g_per_cm3": 5.17, "volume_Å3_per_atom": 30.11, "magnetic_order_without_4f_moments": "none", "dimensions_of_bonding": 3, "is_polar": false, "nearest_neighbours_Å": {"C–C": 1.4, "Nd–C": 2.3, "Nd–Br": 2.87}, "neighbours": {"Nd1 and Nd2": "2 C at 2.58 to 2.61 Å (31° apart), 5 Br at 2.92 to 3.14 Å and 2 Nd at 3.51 to 3.56 Å", "Nd3": "1 C at 2.30 Å and 5 Br at 2.87 to 3.11 Å [NdCBr₅ octahedron, angles 83 to 97°]", "C": "1 C at 1.40 Å and 5 Nd (1 at 2.30 and 4 at 2.58 to 2.61 Å)", "Br1, Br2 and Br3": "3 Nd at 2.92 to 3.13 Å", "Br4": "2 Nd at 2.87 and 2.93 Å (82° apart)", "Br5": "4 Nd (1 at 3.06, 2 at 3.09 and 1 at 3.14 Å)"}, "lowest_mixture_of_other_formulas": [{"formula": "Nd10C4Br15", "space_group": "P-1", "share_of_atoms": 0.806, "formation_energy_eV_per_atom": -1.745, "structure_is_by_analogy": true}, {"formula": "Nd2Br5", "space_group": "P2_1/m", "share_of_atoms": 0.194, "formation_energy_eV_per_atom": -2.107, "structure_is_by_analogy": true}], "energy_above_that_mixture_meV_per_atom": -7}, "notes_on_the_results": {"notes": ["With a gap as narrow as this crystal's, r²SCAN+rVV10 can put the wrong valley lowest, as it does in Ge.", "Through its 2 C and 5 Br, Nd1 shares faces with 2 Nd, edges with 5 Nd, and corners with 2 Nd. Through its 2 C and 5 Br, Nd2 shares faces with 2 Nd, edges with 5 Nd, and corners with 3 Nd. Through its 1 C and 5 Br, Nd3 shares edges with 7 Nd, and a corner with 1 Nd (Nd–Br–Nd 175°).", "Learned potentials relaxed some other structures of this formula and put them higher, and DFT didn't calculate them, so one may still be lower.", "Holding 4f in the core leaves false steps in formation energy from one lanthanide to the next. The energy above the hull mostly cancels these steps. A frozen 4f shell overstates the lanthanides' contraction. In our r²SCAN tests against measured cells, insulators' volumes were typically 2% too large with Pr or Nd and 1 to 2% too small with Dy to Tm, against 0.5% too large with Y, La or Lu. Nd is really divalent in salts such as its diiodide, but is held trivalent here. So this crystal may really lie above a mixture that holds Nd²⁺.", "No moments survive from a start with parallel spins.", "The band gap is indirect, from the zone-boundary point k = (0.5, −0.5, 0) to the zone-boundary point k = (0.5, 0, 0). The least direct gap lies at the zone-boundary point k = (0.5, −0.5, 0). Here k is in the reciprocal axes of the conventional cell.", "At its size, the gap in r²SCAN+rVV10 is typically 20 to 40% too narrow, by our tests, and can be under half the real one."], "on_the_method": {"known_error": "On compounds with a large volume per atom in our tests, it missed measured formation enthalpies by 0.06 eV per atom and volumes by 1.7% on average. Its competing phases and elements may have used any of our builds. Put on one zero, their energies agreed within 0.13 meV per atom in nine of ten, but about one magnetic run in fifty ended in another state."}}, "run_times": {"relaxation_and_ground_state": ["The learned potential PET-OMat, first guess at the structure, which DFT may not use (18 atoms): 19 s on 4 vCPUs (AMD EPYC).", "Our DFT code, r²SCAN+rVV10 single point, 3 runs (18 atoms): from 5 s (18 k-points, spin-polarised) to 21 s (96 k-points) on 16 vCPUs, summing to 34 s.", "Our DFT code, r²SCAN+rVV10 relaxation (18 atoms, 36 k-points, 7 steps): 10 s on 16 vCPUs (AMD EPYC).", "Our DFT code, r²SCAN+rVV10 single point with band energies, 3 runs (18 atoms, 48 k-points): from 7 s (bands at 15 k-points) to 30 s (bands at 156 k-points) on 16 vCPUs, summing to 49 s.", "Together these used 26 vCPU-minutes."]}}